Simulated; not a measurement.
{"series": "Pt(MeCp)(CH3)2* (MeCp is methylcyclopentadienyl, C6H7), on the clean faces of conductors", "what_changes": "the face", "about": "These values are gathered from the members' own records, and the series may have further members that aren't given here. A pair of members is compared in the methods that have both. The methods disagree on it if two put it in opposite orders, each by more than any stated margin, and it's otherwise too close to tell if one is within that margin. Signs are counted likewise. A percentage is null where the mean size is within the margin. Agreement between methods doesn't show that they're right.", "quantities": [{"quantity": "the energy of Pt(solid) + 8 CH4(g) → Pt(MeCp)(CH3)2* + 9.5 H2(g), in eV", "methods_and_checks": ["Plane-wave PAW DFT. rev-vdW-DF2 made the structures and vibrations, from starts that learned potentials proposed, and r²SCAN+rVV10, optB88-vdW and RPBE are single points on those structures. optB88-vdW is close kin to rev-vdW-DF2, so their agreement shows little, and RPBE has no dispersion, so it binds large fragments too weakly. A star marks what is adsorbed. Each fragment is alone in its cell on a clean face, where a film that grows is crowded and rough. Energies are electronic, with no zero-point energy unless they say so. Against 9 binding energies of H, O and small molecules on Ru, Rh and Ir, derived from measurements, the mean absolute error was 0.33 eV (29% of the mean size) in rev-vdW-DF2, 0.49 (43%) in r²SCAN+rVV10, 0.33 (29%) in optB88-vdW and 0.29 (25%) in RPBE. In rev-vdW-DF2, all of them were too strong. RPBE's error is mostly that of NH₃ and two alkanes, which it binds too weakly or not at all. In rev-vdW-DF2, 7 differences between them of over 0.2 eV (0.61 on average) were 25% off, and 100% had the right sign. So rev-vdW-DF2 missed our pass mark (0.2 eV and 25%, with differences under 50% off and 85% right in sign). Trends between faces are barely tested. No measured case had a halogen, a precursor or a large ligand, or was on Mo or a compound. In all 26 whole reactions that were checked against tabulated enthalpies (of metal halides, carbonyls and RuO₄), all four methods put the way from the gaseous precursor to the film too far uphill, by a mean 1.6 to 1.9 eV a molecule (47% to 57% of the mean size). Their spread doesn't show this error, and how it's shared among the steps is unknown."], "members": [{"member": "Pt(111)", "note": "It has a ring that lies on the slab, and holds its Pt by only one carbon, so it's well on the way to splitting.", "rev-vdW-DF2": 6.05, "r²SCAN+rVV10": 6.41, "optB88-vdW": 6.05, "RPBE": 9.07}, {"member": "PtSi(011)", "rev-vdW-DF2": 6.46, "r²SCAN+rVV10": 7.02, "optB88-vdW": 6.39, "RPBE": 8.93}], "agreement": {"margin": 0.05, "all methods but RPBE": {"on_each_member's_sign": {"agree": 2, "disagree": 0}, "on_each_pair's_order": {"agree": 1, "disagree": 0}}, "all methods": {"on_each_member's_sign": {"agree": 2, "disagree": 0}, "on_each_pair's_order": {"agree": 0, "disagree": 1}}, "r²SCAN+rVV10 against rev-vdW-DF2": {"on_each_member's_sign": {"agree": 2, "disagree": 0}, "on_each_pair's_order": {"agree": 1, "disagree": 0}, "mean_difference": 0.46, "mean_absolute_difference_as_percent_of_the_mean_size": 7.4, "mean_absolute_difference_in_changes_between_members_as_percent_of_their_mean_size": 48.8}, "optB88-vdW against rev-vdW-DF2": {"on_each_member's_sign": {"agree": 2, "disagree": 0}, "on_each_pair's_order": {"agree": 1, "disagree": 0}, "mean_difference": -0.035, "mean_absolute_difference_as_percent_of_the_mean_size": 0.6, "mean_absolute_difference_in_changes_between_members_as_percent_of_their_mean_size": 17.1}, "RPBE against rev-vdW-DF2": {"on_each_member's_sign": {"agree": 2, "disagree": 0}, "on_each_pair's_order": {"agree": 0, "disagree": 1}, "mean_difference": 2.75, "mean_absolute_difference_as_percent_of_the_mean_size": 43.9, "mean_absolute_difference_in_changes_between_members_as_percent_of_their_mean_size": 134.1}}}]}